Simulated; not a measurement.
{"formula": "Ba2SrCaSe4", "space_group": "P2/m", "property": "surface energy and band edges", "of": {"face": "(2 0 -1)", "termination": "half a plane of SrCa, with Se at 0.94 Å beneath it as cut"}, "method": {"name": "r²SCAN+rVV10 on a slab, with HSE06 for the band edges that are marked so", "program": "dft", "known_error": "In our tests on ten faces, ionisation energies were on average 0.4 eV off in HSE06 and 0.8 in r²SCAN, and up to 1.1 and 1.7 too low (MgO), and seven faces' affinities 0.3 and 0.4 eV off on average, and up to 0.9 and 1.2; the surface energy is untested."}, "notes": ["The cut leaves half of one plane on each side, and a face that ends in a whole plane can have very different values.", "The cut breaks 6.0 Ba–Se (3.23 to 3.29 Å), 4.5 Ca–Se (3.06 to 3.07 Å) and 4.5 Sr–Se (3.12 Å) bonds per nm², for the two new faces together.", "The slab is bare and stoichiometric. A learned potential (PET-OMat) chose its cut and starting positions, from which r²SCAN+rVV10 relaxed it, with its middle held. A reconstruction may have been missed.", "The remaining notes are on the crystal's structure and ground state.", "The gap in r²SCAN+rVV10 is typically 20 to 30% too narrow, by our tests."], "values": {"surface_energy_J_per_m2": 0.84, "ionisation_energy_eV": 4.1, "electron_affinity_eV": 1.83, "ionisation_energy_hse06_eV": 4.36, "electron_affinity_hse06_eV": 1.61, "gap_at_face_eV": 2.27, "tensile_surface_stress_averaged_over_directions_N_per_m": -0.4, "outer_atoms_move_out_from_slab_middle_A": {"Ca": -0.53, "Sr": -0.33}}, "structure": {"cell": {"a": 7.763, "b": 4.484, "c": 7.786, "beta": 109.41}, "sites": [["Ba", "1a", 0, 0, 0], ["Ba", "1e", 0.5, 0.5, 0], ["Sr", "1f", 0, 0.5, 0.5], ["Ca", "1g", 0.5, 0, 0.5], ["Se", "2m", 0.2496, 0, 0.7316], ["Se", "2n", 0.2628, 0.5, 0.2718]], "relaxed_in": "r²SCAN+rVV10", "starting_structure": "a calculated one from the Alexandria database", "slab": {"atoms": 80, "thickness_A": 19.1, "surface_cell": {"a": 8.97, "b": 14.91, "gamma": 90.0}}}, "ground_state": {"method": "r²SCAN+rVV10", "program": "dft", "energy_above_hull_meV_per_atom": 31, "magnetic_order": "none"}, "notes_on_the_results": {"notes": ["Another cut of this face gives 0.78 J/m²."]}, "run_times": {"this_property": ["The learned potential PET-OMat, first guess at the structure, which DFT may not use (8 atoms): 12 s on 4 vCPUs (AMD EPYC).", "The learned potential PET-OMat, screening and relaxations of candidate slabs, 3 runs (at most 128 atoms): from 34 s (1 face) to 3.3 min (14 faces) on 16 vCPUs, summing to 4.5 min.", "r²SCAN+rVV10 relaxation in a fixed cell, 8 runs (cell with vacuum): from 13 s (16 atoms, 8 k-points, 4 steps) to 3.5 min (80 atoms, 4 k-points, 4 steps) on 16 vCPUs, summing to 7.9 min.", "r²SCAN+rVV10 single point, 12 runs: from 11 s (32 atoms, 4 k-points, cell with vacuum) to 87 s (80 atoms, 6 k-points, cell with vacuum) on 16 vCPUs, summing to 7.2 min.", "r²SCAN+rVV10 single point, 4 runs: from 9 s (8 atoms, 60 k-points) to 26 s (16 atoms, 15 k-points, cell with vacuum) on 4 vCPUs (AMD EPYC), summing to 60 s.", "r²SCAN+rVV10 single point with band energies, 4 runs (cell with vacuum): from 45 s (24 atoms, 15 k-points, bands at 26 k-points) to 4.5 min (80 atoms, 6 k-points, bands at 14 k-points) on 16 vCPUs (AMD EPYC), summing to 11 min.", "r²SCAN+rVV10 single point with band energies (8 atoms, 45 k-points, bands at 1 k-point): 6 s on 4 vCPUs (AMD EPYC).", "HSE06 single point with band energies (8 atoms, 45 k-points, bands at 3 k-points): 15 s on 16 vCPUs (AMD EPYC).", "HSE06 single point, 4 runs (cell with vacuum): from 34 s (16 atoms, 6 k-points) to 97 s (48 atoms, 2 k-points) on 16 vCPUs, summing to 5.2 min.", "Together these used 9.6 vCPU-hours.", "These runs were for 4 cuts of its faces together."]}}